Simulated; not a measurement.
{"step": "As–H + H in a bond of the channel → bare As + H₂, in a cell of charge +1", "site": "a dangling bond on As, backed by one Al, one Ga and one In", "place": "1.1 Å into the In₀.₅Ga₀.₅As from interface 1, the upper As-terminated (001) face of In₀.₅Ga₀.₅As under Al₂O₃", "stack": "Al₂O₃ on As-terminated In₀.₅Ga₀.₅As(001)", "series": ["H that takes the H off one passivated site (at H106, a dangling bond on As, backed by one Al, one Ga and one In) in a stack of Al₂O₃ on As-terminated In₀.₅Ga₀.₅As(001), by that H", "the step X–H + H in a bond of the channel → bare X + H₂, in a cell of charge +1 (X is the site's own atom), at the dangling bonds in a stack of Al₂O₃ on As-terminated In₀.₅Ga₀.₅As(001)"], "model": "The clean cell has 247 atoms and is 11.8 × 11.7 Å in the plane. It repeats 20 Å of In₀.₅Ga₀.₅As and 12 Å of amorphous Al₂O₃, with no vacuum. The cell is a periodic stack of 20 Å of In₀.₅Ga₀.₅As(001), at its own r²SCAN lattice in the plane, and 12 Å of amorphous Al₂O₃, of about 3.2 g/cm³. The alloy is ordered, with In and Ga in alternate planes that are normal to the interface. The channel's two faces have 13 As–Al and 4 As–H bonds, and 4 As–As between their own atoms. The film has just enough oxygen to close every shell. The learned potentials NEP89 and PET-MAD melted the film and cooled it over about 110 ps, with restraints that kept the faces' chosen bonds, the layers and a small dipole, and kept it from crystallising. It was chosen from several such quenches for a clean gap and a weak field in the channel, in r²SCAN. r²SCAN made and undid 12 defects in it, to let it settle, and relaxed its atoms and its period. A real interface has many local structures, and this is only one model. Its faces' As was allowed to bond to the film's metal but not to O, which sets a large dipole. Seven As atoms there are threefold. In HSE06 the film's bands, and probably its defects' levels with them, lie 1.7 eV lower against the channel than on a cation-terminated (001) face, and the barrier for electrons is 1.1 eV in place of 2.8. Measured barriers are nearer the latter.", "method": "Plane-wave PAW DFT in our DFT code, with waves that fade out about a cutoff of 510 eV and end at 561, the one k-point (¼, ¼, ¼) and 0.01 eV of Gaussian smearing. A model of springs sketched routes for this step, with its possible partners and the sides from which they meet. PET-MAD and another learned potential followed those, and proposed 7 routes. The meta-GGA r²SCAN took a single point at each one's top, and relaxed the ends of each, with all atoms free in a fixed lattice. It ran a climbing-image nudged elastic band of five inner images on 2 of them, and the one with about the lowest top is given, with a preference for the named bonds and for low ends. The screened hybrid HSE06 then relaxed that route's ends and band again. The values in the double range-separated hybrid HISS are single points on HSE06's structures. A charge's periodic images are removed by this study's own solution of Komsa and Pasquarello's model for layered dielectrics. A band edge is the bulk's in the same functional, lined up by the potential in its layer. Every functional's start, top and end were solved with a search for lower electronic states. This is one step at one site of one model, and another mechanism can be lower. The energies have no vibrations, tunnelling or temperature.", "known_errors": "Against 10 measured activation energies of H₂'s reaction with dangling bonds and of the H's loss, with zero-point terms, HSE06 was 0.35 eV off on average (16% of their size). That missed our marks, but beat predicting no change between like cases. The others' mean misses were: HISS 0.36 eV (17%), r²SCAN 0.39 eV (18%). At the Si and Ge of a channel, its barriers counted from H₂ in the gas were on average 0.33 eV too low (21%), and its energies to free an H atom 0.48 eV too high (18%). Some of the measured barriers count from H₂ dissolved in the oxide, which could move that first error by 0.1 eV (6%) either way. Those are all in Si, SiGe, SiC or SiO₂, and no other material's, passivant's or step's energy was checked. This stack's HSE06 barrier for holes from In₀.₅Ga₀.₅As into amorphous Al₂O₃, as a mean over its interfaces, is 1.17 eV (44%) over one laboratory's measurement. This stack's HSE06 barrier for electrons from the valence edge of In₀.₅Ga₀.₅As into amorphous Al₂O₃, as a mean over its interfaces, is 1.76 eV (52%) under the median of 2 laboratories' measurements. In 162 cases drawn at random, a wider search from another seed found a top over 0.1 eV lower in r²SCAN for 11, by up to 1.05 eV (65% of its barrier). In 124 cases, VASP's r²SCAN barrier on the same structures differed by 0.01 eV on average (0.9%). A site alone was relaxed once from the clean stack's structure, with no search for lower forms. ", "notes": ["In HSE06 and r²SCAN the step between the relaxed ends differs from its name, as As98–As101 also forms.", "In HSE06 and r²SCAN H249 starts on As87 alone, and not midway in a bond."], "conventions": "The reaction energy is the end's less the start's. Each is this route's own local minimum, with the reactants or the products side by side, and their lowest form can lie well under it. Atoms keep their numbers in the clean stack, but for added ones and the site's own H, which follow those, and z runs across the layers. Each near atom is given in one periodic image, so a bond may cross the cell's edge. An IAO charge is an atom's charge in our DFT code's intrinsic atomic orbitals. This thin cell's gap is wider than the bulk's, so it can hold a carrier on atoms that it would leave in a thick layer.", "bonds_in_HSE06": {"broken": ["As87–H249", "In93–As97", "As101–H248"], "formed": ["As87–In93", "As98–As101", "H248–H249"]}, "barrier_eV": {"HSE06": 1.37, "HISS": 1.62, "r²SCAN": 1.26}, "reverse_barrier_eV": {"HSE06": 1.08, "HISS": 1.28, "r²SCAN": 0.98}, "reaction_energy_eV": {"HSE06": 0.28, "HISS": 0.34, "r²SCAN": 0.29}, "eV over the neutral dangling bond alone, H₂ in the gas and a hole at the valence edge of In₀.₅Ga₀.₅As": {"start": {"HSE06": -0.53, "HISS": -0.78, "r²SCAN": -0.3}, "top": {"HSE06": 0.83, "HISS": 0.84, "r²SCAN": 0.96}, "end": {"HSE06": -0.25, "HISS": -0.44, "r²SCAN": -0.02}}, "agreement_of_the_functionals": {"spread_of_the_barrier": "0.36 eV, or 26% of HSE06's barrier", "all_give_the_reaction_energy_one_sign": true}, "paths": {"HSE06": {"distance_along_it_angstrom": [0.0, 0.63, 1.33, 1.92, 2.6, 3.4, 4.07], "uncorrected_energy_eV": [0.0, 0.09, 0.6, 1.37, 0.87, 0.39, 0.28], "lengths_angstrom": {"As87–In93": [4.01, 3.94, 3.67, 3.48, 3.17, 2.72, 2.65], "As87–H249": [1.51, 1.51, 1.54, 1.91, 2.27, 2.58, 2.75], "In93–As97": [2.79, 2.78, 2.8, 2.85, 3.05, 3.56, 3.81], "In93–H249": [2.58, 2.66, 2.86, 2.92, 2.89, 2.73, 2.83], "As98–As101": [3.47, 3.37, 3.19, 2.87, 2.54, 2.53, 2.54], "As101–H248": [1.52, 1.52, 1.53, 1.86, 2.4, 2.71, 2.96], "H248–H249": [2.52, 2.17, 1.54, 0.91, 0.76, 0.75, 0.75]}}, "r²SCAN": {"distance_along_it_angstrom": [0.0, 0.64, 1.26, 1.96, 2.64, 3.32, 4.02], "uncorrected_energy_eV": [0.0, 0.09, 0.5, 1.26, 0.84, 0.43, 0.29], "lengths_angstrom": {"As87–In93": [4.01, 3.94, 3.73, 3.48, 3.14, 2.75, 2.65], "As87–H249": [1.51, 1.51, 1.53, 1.92, 2.28, 2.55, 2.74], "In93–As97": [2.79, 2.79, 2.8, 2.86, 3.08, 3.52, 3.82], "In93–H249": [2.57, 2.66, 2.85, 2.94, 2.88, 2.74, 2.8], "As98–As101": [3.48, 3.39, 3.24, 2.87, 2.55, 2.54, 2.55], "As101–H248": [1.52, 1.52, 1.53, 1.89, 2.42, 2.7, 2.97], "H248–H249": [2.54, 2.17, 1.61, 0.89, 0.76, 0.75, 0.75]}}}, "hydrogen's_vibrations_in_r²SCAN": {"moving_atoms_with_all_others_held": ["H248", "H249"], "harmonic_modes_per_cm": {"start": [539, 542, 600, 641, 2121, 2158], "top": ["248i", 456, 870, 924, 1024, 1987], "end": [188, 386, 455, 492, 548, 4226]}, "zero_point_energy_to_add_eV": {"barrier": {"H": -0.083, "D": -0.059}, "reverse_barrier": {"H": -0.064, "D": -0.045}, "reaction_energy": {"H": -0.019, "D": -0.013}}}, "rates": {"about": "Estimates as (kT/h) exp(−barrier/kT), with any zero-point term above, and with no entropy or tunnelling. They are for atoms that already lie as at that end, so the supply of a reactant isn't in them. A barrier under 0.15 eV has none, nor has a path with no top between its ends, or an end that is held or that lies over a dip. The isotope ratio is from the harmonic partition functions of the modes above. An error of 0.1 eV is a factor of 18 at 125 °C, and of 6 at 400 °C.", "forward at 125 °C": {"log10_per_second": {"HSE06": -3.4, "HISS": -6.5, "r²SCAN": -2.0}, "spread_in_decades": 4.5, "rate_over_that_with_D_for_every_moving_H": 2.4}, "forward at 400 °C": {"log10_per_second": {"HSE06": 3.5, "HISS": 1.6, "r²SCAN": 4.3}, "spread_in_decades": 2.7, "rate_over_that_with_D_for_every_moving_H": 1.8}, "reverse at 125 °C": {"log10_per_second": {"HSE06": 0.1, "HISS": -2.5, "r²SCAN": 1.3}, "spread_in_decades": 3.8, "rate_over_that_with_D_for_every_moving_H": 2.9}, "reverse at 400 °C": {"log10_per_second": {"HSE06": 5.5, "HISS": 4.0, "r²SCAN": 6.3}, "spread_in_decades": 2.3, "rate_over_that_with_D_for_every_moving_H": 2.3}}, "electrons_in_HSE06": {"gap of In₀.₅Ga₀.₅As, eV": 0.52, "start": {"iao_charges": {"H248": 0.0, "H249": -0.01, "As101": -0.12, "As87": 0.02, "In93": 0.31}}, "top": {"iao_charges": {"H248": -0.05, "H249": 0.06, "As101": -0.06, "As87": -0.17, "In93": 0.3}, "localised orbitals over the valence edge of In₀.₅Ga₀.₅As": [{"eV": 1.04, "spin": "both", "filling": 0.0, "largest_shares": {"As101": 0.13, "Ga94": 0.08, "As98": 0.06, "As86": 0.05}}]}, "end": {"iao_charges": {"H248": 0.03, "H249": -0.02, "As101": -0.1, "As87": -0.16, "In93": 0.25}}}, "ends_in_HSE06": {"start": [{"atom": "H248", "bonds_angstrom": {"As101": 1.521}}, {"atom": "H249", "bonds_angstrom": {"As87": 1.509}}, {"atom": "As101", "bonds_angstrom": {"H248": 1.521, "Al236": 2.475, "Ga94": 2.502, "In93": 2.792}, "bond_angles_degrees": [94.0, 96.4, 101.7, 108.5, 116.4, 129.8]}, {"atom": "As87", "bonds_angstrom": {"H249": 1.509, "Ga78": 2.45, "Ga96": 2.475, "In79": 2.687}, "bond_angles_degrees": [102.1, 103.6, 106.2, 109.6, 114.6, 118.7]}, {"atom": "In93", "bonds_angstrom": {"As100": 2.623, "As82": 2.624, "As97": 2.786, "As101": 2.792}, "bond_angles_degrees": [83.6, 97.0, 104.3, 109.5, 130.8, 133.5]}], "end": [{"atom": "H248", "bonds_angstrom": {"H249": 0.752}}, {"atom": "H249", "bonds_angstrom": {"H248": 0.752}}, {"atom": "As101", "bonds_angstrom": {"Al236": 2.519, "As98": 2.535, "Ga94": 2.541, "In93": 2.753}, "bond_angles_degrees": [100.6, 105.7, 107.1, 109.7, 110.2, 122.7]}, {"atom": "As87", "bonds_angstrom": {"Ga78": 2.436, "Ga96": 2.485, "In93": 2.646, "In79": 2.667}, "bond_angles_degrees": [98.1, 105.9, 111.6, 111.8, 113.9, 114.5]}, {"atom": "In93", "bonds_angstrom": {"As82": 2.601, "As100": 2.627, "As87": 2.646, "As101": 2.753}, "bond_angles_degrees": [96.6, 101.1, 106.7, 113.9, 114.1, 125.1]}]}, "near_atoms_in_HSE06_angstrom": {"start": {"H249": [-0.88, -0.35, -0.95], "H248": [0.46, 0.48, 1.02], "As87": [-0.11, -1.23, -1.91], "As101": [-0.49, 1.66, 1.11], "Ga96": [1.23, -2.62, -0.36], "In93": [-2.92, 0.49, 0.38], "As86": [2.51, 1.67, -1.51], "Ga78": [1.19, 0.35, -3.25], "Ga94": [1.0, 3.2, -0.18], "O247": [1.97, 0.14, 3.03], "As103": [-0.99, -3.4, 0.81], "As104": [3.07, -1.9, 1.25], "As100": [-3.0, -1.98, 1.24], "Al225": [0.73, -0.71, 3.83], "O145": [-0.67, -1.76, 3.5], "Al236": [-0.16, 2.09, 3.53], "In89": [4.19, 0.05, -0.16], "O220": [-0.47, 0.52, 4.32], "As82": [-3.52, 1.63, -1.91], "In79": [-1.94, -2.77, -3.14], "O201": [-3.06, 0.68, 3.59], "Al223": [2.77, 1.42, 3.81], "O116": [1.5, 2.7, 3.84], "As98": [-3.1, 3.94, 1.0], "O148": [-1.55, 3.13, 4.04], "As97": [-5.54, 1.17, 1.04], "Ga90": [-4.88, 3.1, -0.45]}, "top, those over 0.1 Å from the start": {"H249": [0.0, 0.0, 0.0], "H248": [0.19, 0.52, 0.73], "As87": [-0.22, -1.0, -1.61], "As101": [-0.87, 2.01, 1.06], "Ga96": [1.27, -2.56, -0.45], "In93": [-2.9, 0.33, 0.16], "Ga78": [1.14, 0.31, -3.15], "O247": [1.91, 0.19, 2.95], "In79": [-1.86, -2.63, -3.02], "As98": [-2.97, 3.97, 0.97]}, "end, those over 0.1 Å from the start": {"H249": [0.7, 0.11, 0.51], "H248": [1.09, 0.23, 1.15], "As87": [-0.2, -1.09, -1.79], "As101": [-0.99, 2.33, 1.08], "In93": [-2.0, 0.19, -0.33], "As86": [2.44, 1.73, -1.46], "Ga94": [0.97, 3.35, -0.17], "As100": [-2.9, -1.76, 1.19], "Al236": [-0.25, 2.15, 3.48], "In89": [4.15, 0.14, -0.1], "O220": [-0.54, 0.53, 4.13], "As82": [-3.45, 1.58, -1.98], "In79": [-1.87, -2.7, -3.11], "O201": [-3.17, 0.62, 3.72], "As98": [-2.92, 3.96, 0.9], "O148": [-1.65, 3.11, 4.11], "As97": [-5.47, 0.93, 1.06], "Ga90": [-4.79, 2.82, -0.37]}}, "other_routes_in_r²SCAN": ["Its top lies 0.06 eV over the given one's, and in it As98–As101 also forms."], "run_times": ["r²SCAN relaxation in our DFT code (247 atoms): 162 s on 16 vCPUs (AMD EPYC).", "r²SCAN single point with a search for lower states in our DFT code, 5 runs (246 to 248 atoms): 108 to 320 s each on 32 vCPUs (AMD EPYC, Intel Xeon).", "sketches of the reaction's routes from a model of springs: 4 s on 2 vCPUs (Intel Xeon).", "searches for saddles and their ends with a learned potential, and not DFT (248 atoms): 31 s on one shared H100.", "r²SCAN single point in our DFT code, 7 runs (248 atoms): 62 to 140 s each on 16 vCPUs (AMD EPYC, Intel Xeon).", "r²SCAN relaxation of a reaction's end in our DFT code, 15 runs (246 to 248 atoms): 150 to 513 s each on 16 vCPUs (AMD EPYC, Intel Xeon).", "search of the reaction's routes with the learned potential PET-MAD (248 atoms): 352 s on 16 vCPUs (Intel Xeon).", "r²SCAN elastic band in our DFT code, 2 runs (248 atoms): 590 to 1,888 s each on 32 vCPUs (AMD EPYC, Intel Xeon).", "HSE06 relaxation in our DFT code (247 atoms): 280 s on 32 vCPUs (AMD EPYC).", "HSE06 single point with a search for lower states in our DFT code, 2 runs (246 to 247 atoms): 54 to 55 s each on one H200.", "HSE06 relaxation of a reaction's end in our DFT code, 2 runs (248 atoms): 21 to 23 s each on one H100.", "HSE06 elastic band in our DFT code (248 atoms): 5,621 s on 60 vCPUs (Intel Xeon).", "HSE06 single point with a search for lower states in our DFT code, 2 runs (248 atoms): 54 to 56 s each on one H100.", "HSE06 single point with a search for lower states in our DFT code (248 atoms): 1,448 s on 60 vCPUs (Intel Xeon).", "HSE06 relaxation of a reaction's end in our DFT code (246 atoms): 34 s on one H200.", "HISS single point with a search for lower states in our DFT code, 3 runs (248 atoms): 67 to 70 s each on one H100.", "HISS single point with a search for lower states in our DFT code, 2 runs (246 to 247 atoms): 64 to 81 s each on one H200.", "r²SCAN displacements of hydrogen in our DFT code, 3 runs (248 atoms): 419 to 1,522 s each on 16 vCPUs (AMD EPYC, Intel Xeon)."]}